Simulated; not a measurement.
{"formula": "BiAuO3", "space_group": "Cmcm", "property": "spin–orbit splittings at the band edges", "method": {"name": "r²SCAN with spin–orbit coupling", "program": "dft", "known_error": "In our tests on 11 semiconductors with no atom heavier than tellurium, r²SCAN's split-off energies were typically 5% under the measured ones (in Carrier and Wei, arXiv:cond-mat/0403409), while its gaps are usually too narrow, and its spin splittings have had only one test against measurement (Sakano et al., arXiv:1205.3005)."}, "notes": ["The bands, and so the gap, were made self-consistent with spin–orbit coupling, with no atom moved.", "The crystal has an inversion, which with time reversal keeps every level twofold, so no band's spins are split.", "Coordinates of k are in the reciprocal axes of the conventional cell.", "The remaining notes are on the crystal's structure and ground state.", "The ground state's two gaps alone don't show whether spin–orbit coupling has inverted the bands."], "caution": "Some of these results are doubtful; see the notes after them.", "structure": {"cell": {"a": 3.903, "b": 6.697, "c": 11.576}, "sites": [["Bi", "4a", 0, 0, 0], ["Au", "4c", 0, 0.3428, 0.25], ["O", "4c", 0, 0.9185, 0.25], ["O", "8f", 0, 0.3354, 0.0787]], "relaxed_in": "r²SCAN", "starting_structure": "a calculated one from the Alexandria database"}, "values": {"r²SCAN_gap_without_the_coupling_eV": 0.08, "r²SCAN_gap_with_the_coupling_eV": 0.12, "valence_top_at": "near k = (0.61, 0.03, 0)", "conduction_bottom_at": "Γ", "valence_spin_splitting_meV": 0, "valence_spin_splitting_coefficient_α_eV_Å": 0, "conduction_spin_splitting_meV": 0, "conduction_spin_splitting_coefficient_α_eV_Å": 0}, "ground_state": {"method": "r²SCAN", "program": "dft", "energy_above_hull_meV_per_atom": 111, "magnetic_order": "none"}, "notes_on_the_results": {"notes": ["In so narrow a gap the coupling may have inverted the bands, which this calculation doesn't check.", "Without the coupling, neither edge is a threefold level that lies clear of the other bands, so no split-off energy is given.", "The remaining notes are on the crystal's structure and ground state.", "Another structure of this formula, one built by analogy with a form of LaAuO₃, in space group Pbcm, lies 105 meV per atom below the crystal.", "In r²SCAN, a gap as narrow as this crystal's is often half the real one, or less."]}, "run_times": {"this_property": ["r²SCAN+SOC single point with band energies (10 atoms, 225 k-points, with a search for the band edges over many further k-points): 20 s on 16 vCPUs (Intel Xeon)."]}}